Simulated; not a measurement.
{"formula": "C12H17NO2S4", "space_group": "P-1", "property": "Bader charges", "method": {"name": "r²SCAN+rVV10, with Bader's analysis of the density", "program": "our DFT code", "known_error": "In our tests on over 100 crystals, our DFT code's and VASP's mean charges of an element differed by 0.01 e in the median, and by about 0.3 e at most, in perchlorates, where our DFT code's match a calculation with all the electrons."}, "notes": ["Sites are numbered by element in the order of the structure's list, and are given only where an element's atoms differ by 0.05 e or more.", "A Bader charge is not an oxidation state: in a salt it's usually smaller, and in an alloy it also counts how the atoms share the space.", "Our own script averages the atoms' charges, and gives any maximum of the density on a bond between two like atoms of a non-metal or metalloid to those atoms.", "The remaining notes are on the crystal's structure and ground state.", "In a crystal of molecules, the gap in r²SCAN+rVV10 was typically 35 to 45% narrower than by G₀W₀ in our tests."], "structure": {"cell": {"a": 7.292, "b": 8.92, "c": 11.083, "alpha": 99.43, "beta": 90.13, "gamma": 98.43}, "sites": [["C", "2i", -0.0123, 0.2256, 0.4138], ["C", "2i", 0.1604, 0.6403, 0.9026], ["C", "2i", 0.1601, 0.2499, 0.4926], ["C", "2i", 0.1747, 0.211, 0.8645], ["C", "2i", 0.2403, 0.3987, 0.5444], ["C", "2i", 0.2461, 0.1268, 0.5146], ["C", "2i", 0.2872, 0.2387, 0.9832], ["C", "2i", 0.3348, 0.166, 0.2132], ["C", "2i", 0.368, 0.6854, 0.8969], ["C", "2i", 0.4009, 0.424, 0.6163], ["C", "2i", 0.4058, 0.1504, 0.5883], ["C", "2i", 0.4828, 0.2993, 0.6389], ["H", "2i", 0.035, 0.8888, 0.6418], ["H", "2i", -0.005, 0.3113, 0.3534], ["H", "2i", 0.0291, 0.2166, 0.8836], ["H", "2i", 0.1343, 0.7628, 0.53], ["H", "2i", 0.0895, 0.7413, 0.9176], ["H", "2i", 0.1079, 0.5691, 0.8164], ["H", "2i", 0.1284, 0.5738, 0.9761], ["H", "2i", 0.1847, 0.098, 0.8119], ["H", "2i", 0.1785, 0.4959, 0.5252], ["H", "2i", 0.1889, 0.0109, 0.472], ["H", "2i", 0.2226, 0.2982, 0.8087], ["H", "2i", 0.2822, 0.3527, 0.0369], ["H", "2i", 0.2916, 0.0842, 0.2744], ["H", "2i", 0.2966, 0.278, 0.2505], ["H", "2i", 0.4382, 0.585, 0.8699], ["H", "2i", 0.4633, 0.5404, 0.653], ["H", "2i", 0.4707, 0.0541, 0.6062], ["O", "2i", 0.2097, 0.5279, 0.2801], ["O", "2i", 0.2413, 0.8078, 0.2734], ["N", "2i", 0.4073, 0.6246, 0.1241], ["S", "2i", 0.209, 0.0895, 0.0713], ["S", "2i", 0.3238, 0.6676, 0.2586], ["S", "2i", 0.4164, 0.8218, 0.794], ["S", "2i", 0.4664, 0.7691, 0.052]], "relaxed_in": "r²SCAN+rVV10", "starting_structure": "a measured one from the Crystallography Open Database"}, "values": {"mean_charges_e": {"C": -0.09, "H": 0.07, "O": -1.39, "N": -1.59, "S": 1.06}, "charges_of_unlike_sites_e": {"C1": -0.02, "C2": -0.03, "C3": -0.01, "C4": -0.02, "C5": -0.02, "C6": -0.04, "C7": -0.2, "C8": -0.23, "C9": -0.2, "C10": -0.03, "C11": -0.03, "C12": -0.21, "H1": 0.02, "H2": 0.05, "H3": 0.06, "H4": 0.04, "H5": 0.05, "H6": 0.07, "H7": 0.04, "H8": 0.04, "H9": 0.07, "H10": 0.07, "H11": 0.05, "H12": 0.12, "H13": 0.12, "H14": 0.11, "H15": 0.12, "H16": 0.08, "H17": 0.07, "S1": 0.08, "S2": 3.16, "S3": 0.06, "S4": 0.94}, "mean_basin_volumes_Å3": {"C": 10.1, "H": 6.2, "O": 18.7, "N": 14.8, "S": 17.9}}, "ground_state": {"method": "r²SCAN+rVV10", "program": "our DFT code", "energy_above_hull_meV_per_atom": 190, "magnetic_order": "none"}, "run_times": {"this_property": ["Our DFT code, r²SCAN+rVV10 single point with Bader charges (72 atoms, 60 k-points): 57 s on 16 vCPUs (Intel Xeon)."]}}